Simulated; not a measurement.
{"formula": "RbVF4·2H2O", "space_group": "C2/c", "property": "Raman spectrum", "method": {"name": "harmonic modes at Γ, from force constants by displacements in r²SCAN+U", "program": "The DFT code, with our own scripts for the modes and their symmetries", "known_error": "In our tests on 11 magnets with a gap, ten of them with a U, half of 62 measured Raman lines were met within 1.2%, and nine in ten within 3.8%."}, "notes": ["Only a few kinds of bond are examined in naming a mode's motion, so it may also stretch others.", "Scattering by magnons is left out.", "The remaining notes are on the crystal's structure and ground state.", "In our tests on five chlorides and bromides, the gap in r²SCAN with a U was up to 1.5 eV too narrow. We have tested no fluoride, whose gap may be several eV too narrow.", "r²SCAN+U can choose the wrong magnetic order, or give one to a crystal that really has none."], "caution": "The crystal's structure or ground state is in some doubt; see the notes after the results.", "values": {"lines_allowed_by_symmetry": 33, "strongest_line_cm-1": null, "strongest_line_percent_of_area": null, "strongest_line_efficiency_1e-9_per_cm_per_sr": null, "total_efficiency_1e-9_per_cm_per_sr": null, "lines": [{"frequency_cm-1": 35, "symmetry": "Bg", "kinetic_energy_and_motion": "Rb 62%, F 31%"}, {"frequency_cm-1": 64, "symmetry": "Bg", "kinetic_energy_and_motion": "Rb 88%"}, {"frequency_cm-1": 69, "symmetry": "Ag", "kinetic_energy_and_motion": "Rb 52%, F 28%, O 18%"}, {"frequency_cm-1": 89, "symmetry": "Ag", "kinetic_energy_and_motion": "F 52%, Rb 35%"}, {"frequency_cm-1": 104, "symmetry": "Bg", "kinetic_energy_and_motion": "F 60%, Rb 33%"}, {"frequency_cm-1": 115, "symmetry": "Ag", "kinetic_energy_and_motion": "F 66%, O 22%"}, {"frequency_cm-1": 121, "symmetry": "Bg", "kinetic_energy_and_motion": "F 54%, O 29%"}, {"frequency_cm-1": 136, "symmetry": "Ag", "kinetic_energy_and_motion": "F 85%"}, {"frequency_cm-1": 190, "symmetry": "Bg", "kinetic_energy_and_motion": "F 93%"}, {"frequency_cm-1": 212, "symmetry": "Bg", "kinetic_energy_and_motion": "O 52%, F 42%; shifts H₂O groups"}, {"frequency_cm-1": 225, "symmetry": "Ag", "kinetic_energy_and_motion": "F 52%, O 42%"}, {"frequency_cm-1": 274, "symmetry": "Bg", "kinetic_energy_and_motion": "F 69%, O 29%"}, {"frequency_cm-1": 283, "symmetry": "Ag", "kinetic_energy_and_motion": "F 74%, O 25%"}, {"frequency_cm-1": 299, "symmetry": "Bg", "kinetic_energy_and_motion": "O 60%, F 31%; shifts H₂O groups"}, {"frequency_cm-1": 317, "symmetry": "Ag", "kinetic_energy_and_motion": "O 59%, F 31%; shifts H₂O groups"}, {"frequency_cm-1": 408, "symmetry": "Ag", "kinetic_energy_and_motion": "F 53%, O 43%"}, {"frequency_cm-1": 418, "symmetry": "Bg", "kinetic_energy_and_motion": "F 87%; stretches V–F"}, {"frequency_cm-1": 422, "symmetry": "Ag", "kinetic_energy_and_motion": "F 73%, O 24%; stretches V–F"}, {"frequency_cm-1": 429, "symmetry": "Bg", "kinetic_energy_and_motion": "O 71%, F 21%; shifts H₂O groups"}, {"frequency_cm-1": 526, "symmetry": "Ag", "kinetic_energy_and_motion": "F 82%, O 16%; stretches V–F"}, {"frequency_cm-1": 527, "symmetry": "Bg", "kinetic_energy_and_motion": "F 98%; stretches V–F"}, {"frequency_cm-1": 716, "symmetry": "Bg", "kinetic_energy_and_motion": "H 95%; turns H₂O groups"}, {"frequency_cm-1": 756, "symmetry": "Ag", "kinetic_energy_and_motion": "H 96%; turns H₂O groups"}, {"frequency_cm-1": 861, "symmetry": "Ag", "kinetic_energy_and_motion": "H 93%; turns H₂O groups"}, {"frequency_cm-1": 885, "symmetry": "Bg", "kinetic_energy_and_motion": "H 93%; turns H₂O groups"}, {"frequency_cm-1": 905, "symmetry": "Ag", "kinetic_energy_and_motion": "H 98%; turns H₂O groups"}, {"frequency_cm-1": 905, "symmetry": "Bg", "kinetic_energy_and_motion": "H 98%; turns H₂O groups"}, {"frequency_cm-1": 1670, "symmetry": "Bg", "kinetic_energy_and_motion": "H 94%; bends H₂O groups"}, {"frequency_cm-1": 1684, "symmetry": "Ag", "kinetic_energy_and_motion": "H 94%; bends H₂O groups"}, {"frequency_cm-1": 3231, "symmetry": "Ag", "kinetic_energy_and_motion": "H 94%; stretches O–H"}, {"frequency_cm-1": 3245, "symmetry": "Bg", "kinetic_energy_and_motion": "H 92%; stretches O–H antisymmetrically"}, {"frequency_cm-1": 3259, "symmetry": "Ag", "kinetic_energy_and_motion": "H 94%; stretches O–H"}, {"frequency_cm-1": 3322, "symmetry": "Bg", "kinetic_energy_and_motion": "H 96%; stretches O–H symmetrically"}], "optical_modes_by_where_symmetry_allows_them": {"Raman": "16Ag + 17Bg", "infrared": "18Au + 18Bu"}}, "structure": {"cell": {"a": 11.961, "b": 6.289, "c": 9.123, "beta": 124.83}, "sites": [["Rb", "4e", 0, 0.2208, 0.25], ["V", "4c", 0.25, 0.25, 0], ["O", "8f", 0.1291, 0.3667, 0.7402], ["H", "8f", 0.0483, 0.2819, 0.6523], ["H", "8f", 0.177, 0.4063, 0.6846], ["F", "8f", 0.0905, 0.1613, 0.9846], ["F", "8f", 0.2388, 0.4733, 0.5787]], "relaxed_in": "r²SCAN+U (U = 1 eV on V)", "starting_structure": "a measured one from the Crystallography Open Database"}, "ground_state": {"method": "r²SCAN+U", "program": "dft", "energy_above_hull_meV_per_atom": 0, "magnetic_order": "ferromagnetic", "kind_of_order_is_decided_in_this_method": false}, "notes_on_the_results": {"notes": ["The lines' areas aren't calculated. The DFT code gives a magnet's only in a GGA, and in PBEsol without a U this one has no gap, or almost none.", "A separate calculation of its harmonic spectrum, by frozen waves, found no imaginary mode at its own wavevectors.", "The remaining notes are on the crystal's structure and ground state.", "The magnetic order is undecided, since the lowest states are too close to rank with confidence."]}, "run_times": {"this_property": ["r²SCAN+U finite-difference Γ-point phonons with their ground state (24 atoms, 60 k-points, spin-polarised): 10 min on 16 vCPUs (AMD EPYC).", "PBEsol single point (24 atoms, 36 k-points, spin-polarised): 22 s on 4 vCPUs (Intel Xeon).", "Together these used 2.7 vCPU-hours."]}}